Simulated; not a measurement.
{"formula": "Pd2CuGe4", "space_group": "R-3m", "property": "electric field gradients and quadrupole couplings", "method": {"name": "r²SCAN", "program": "our DFT code", "known_error": "In our tests on 74 crystals, 83 quadrupole couplings of various elements lay typically 10% from the measured ones, and within 25% four times in five, though small ones can be far off."}, "notes": ["The gradients are for atoms at rest. Vzz is the tensor's principal value of largest size. A coupling is the size of eQVzz/h, for the isotope's tabulated quadrupole moment Q (Stone, IAEA, INDC(NDS)-0833, 2021). A site's number counts its element's sites in the structure's order.", "The gradient at Pd is what is left of large parts that cancel. In our repeats of gradients over 0.3 × 10²¹ V/m² that passed our other checks, our DFT code's and VASP's sizes differed by over a quarter at 3 of 36 sites of Pd and 12 of 55 of Pt."], "caution": "Some of these results are doubtful; see the notes after them.", "values": {"sites": {"Pd": {"Vzz_1e21_V_per_m2": -2.6, "asymmetry": 0.0, "isotope": "105Pd", "quadrupole_coupling_size_MHz": 41.4, "highest_NQR_line_MHz": 12.4}, "Cu": {"Vzz_1e21_V_per_m2": -4.05, "asymmetry": 0.0, "Vzz_axis": "along c (towards a neighbouring Pd)", "isotope": "63Cu", "quadrupole_coupling_size_MHz": 21.5, "highest_NQR_line_MHz": 10.8}, "Ge1": {"Vzz_1e21_V_per_m2": 2.02, "asymmetry": 0.0, "isotope": "73Ge", "quadrupole_coupling_size_MHz": 9.59, "highest_NQR_line_MHz": 1.6}, "Ge2": {"Vzz_1e21_V_per_m2": 4.1, "asymmetry": 0.0, "isotope": "73Ge", "quadrupole_coupling_size_MHz": 19.4, "highest_NQR_line_MHz": 3.24}}}, "structure": {"cell": {"a": 3.934, "c": 26.588}, "sites": [["Pd", "6c", 0, 0, 0.0969], ["Cu", "3a", 0, 0, 0], ["Ge", "6c", 0, 0, 0.1961], ["Ge", "6c", 0, 0, 0.3773]], "relaxed_in": "r²SCAN", "starting_structure": "a calculated one from the Alexandria database"}, "ground_state": {"method": "r²SCAN", "program": "our DFT code", "energy_above_hull_meV_per_atom": 141, "magnetic_order": "none"}, "notes_on_the_results": {"notes": ["By Löwdin's projections, Cu's d orbitals hold 9.66 electrons, and dxy + dx²−y² − (dxz + dyz)/2 − dz² is −0.02, with z along the axis of Vzz. These counts move charge from anions to cations, so they compare only between sites with like neighbours, and to about 0.03 electron. A positive imbalance makes Vzz more positive, but uneven p orbitals, which aren't counted, often outweigh it.", "At Pd, Ge1 and Ge2, a coarser mesh of k-points may change the gradient by up to a quarter, or by 0.04 × 10²¹ V/m² where it is small."]}, "run_times": {"this_property": ["Our DFT code, r²SCAN single point with electric field gradients, 2 runs (7 atoms): 21 s (4,096 k-points) and 21 s (2,000 k-points) on 16 vCPUs (Intel Xeon).", "Our DFT code, r²SCAN single point (7 atoms, 800 k-points): 35 s on 4 vCPUs (Intel Xeon).", "Together these used 14 vCPU-minutes."]}}